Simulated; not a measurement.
{"formula": "SrCu2F8", "space_group": "I422", "property": "dielectric response", "method": {"name": "r²SCAN perturbation theory, at 0 K", "program": "dft"}, "notes": ["Our six compounds of Cu had electronic permittivities 15 to 38% too high.", "The indices and the reflectance, at normal incidence, hold well below the gap and above the vibrations, and the polarisability is by Clausius and Mossotti's relation. A single permittivity is a mean over directions, and the single index and the reflectance follow from the mean electronic permittivity. The principal indices are listed lowest first, and the birefringence is their spread.", "Tensors have x along a and y in the plane of a and b, and a Born tensor is that of the atom at its site's listed position, with a row for each direction of the field.", "The listed frequencies are harmonic, at Γ and transverse, with each degenerate set given once, and a negative one is imaginary. Stability away from Γ wasn't calculated.", "The remaining notes are on the crystal's structure and ground state.", "In our tests on oxides and fluorides of Cu or Ag that is beyond divalent, the gap in r²SCAN was typically 45 to 65% narrower than HSE06's, which may itself be too wide."], "caution": "The crystal's structure or ground state is in some doubt; see the notes after the results.", "structure": {"cell": {"a": 5.426, "c": 10.891}, "sites": [["Sr", "2a", 0, 0, 0], ["Cu", "4d", 0, 0.5, 0.25], ["F", "16k", 0.1596, 0.3334, 0.8626]], "relaxed_in": "r²SCAN", "starting_structure": "a calculated one, made by putting other elements into a structure from the Materials Project or the Crystallography Open Database and relaxing it with the learned potential PET-OMat"}, "values": {"static_permittivity": null, "electronic_permittivity": 2.46, "ionic_permittivity": null, "refractive_index": 1.57, "principal_refractive_indices": [1.546, 1.546, 1.615], "birefringence": 0.069, "reflectance_below_the_gap": 0.049, "electronic_polarisability_Å3_per_formula_unit": 12.5, "static_permittivity_tensor": null, "electronic_permittivity_tensor": [[2.39, 0, 0], [0, 2.39, 0], [0, 0, 2.61]], "born_charges_e": [{"site": "Sr", "mean": 2.74, "tensor": [[2.44, 0, 0], [0, 2.44, 0], [0, 0, 3.33]]}, {"site": "Cu", "mean": 1.9, "tensor": [[1.92, 0.25, 0], [0.25, 1.92, 0], [0, 0, 1.86]]}, {"site": "F", "mean": -0.82, "tensor": [[-0.63, 0.17, -0.24], [0.07, -0.94, 0.52], [-0.15, 0.5, -0.88]]}], "infrared_active_frequencies_cm-1": [-35, 110, 144, 154, 176, 233, 278, 288, 317, 523, 665, 671], "permittivity_that_each_adds": null, "other_optical_frequencies_cm-1": [34, 156, 194, 252, 308, 309, 310, 582, 586, 657], "highest_polar_longitudinal_frequency_cm-1": 714}, "ground_state": {"method": "r²SCAN", "program": "dft", "energy_above_hull_meV_per_atom": 61, "magnetic_order": "none"}, "notes_on_the_results": {"notes": ["The static permittivity is too unsure to count as a result. A vibration at Γ is imaginary, at 35i cm⁻¹, so in r²SCAN the crystal would distort, unless zero-point motion or heat holds it. The ions' response holds only at a minimum. Moving the atoms along the vibration at 35i cm⁻¹ would lower the space group to C2, or further, depending on how its components are combined. From the electrons and the real vibrations alone, the static permittivity would be 4.67 in the plane of a and b and 4.85 along c, with a mean of 4.73.", "The lowest optical vibration's kinetic energy is 96% F, and the highest one's 58% F and 42% Cu.", "The remaining notes are on the crystal's structure and ground state.", "Another structure of this formula, one from Alexandria in space group C2, lies 7 meV per atom below the crystal."], "on_the_method": {"known_error": "In our tests against measurements, in r²SCAN, electronic permittivities under 5, in transition metals' compounds, were typically 10% off (4 crystals)."}}, "run_times": {"this_property": ["r²SCAN DFPT Γ-point phonons, permittivity and Born charges with their ground state (11 atoms, 5×5×5 k-mesh, further k-points of its own for the field's response): 30 s on 16 vCPUs (AMD EPYC)."]}}